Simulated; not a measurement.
{"formula": "Ce5CuBi3", "space_group": "P6_3/mcm", "property": "a calculation that gave no result", "of": {"calculation": "relaxation and ground state"}, "method": {"name": "r²SCAN+rVV10", "program": "dft"}, "structure": {"cell": {"a": 9.616, "c": 6.495}, "sites": [["Ce", "4d", "1/3", "2/3", 0], ["Ce", "6g", 0.2574, 0, 0.25], ["Cu", "2b", 0, 0, 0], ["Bi", "6g", 0.6153, 0, 0.25]], "relaxed_in": null, "starting_structure": "a calculated one from the Materials Project"}, "notes_on_the_results": {"notes": ["The electrons settled in another state when the bands were calculated."]}, "run_times": {"relaxation_and_ground_state": ["r²SCAN+rVV10 single point (18 atoms, 36 k-points, spin-polarised): 4.6 min on 4 vCPUs (AMD EPYC).", "r²SCAN+rVV10 single point, 8 runs (18 atoms, spin-polarised): from 1.9 min to 54 min (both of those: 96 k-points, light settings) on 16 vCPUs (AMD EPYC), summing to 1.7 h.", "r²SCAN+rVV10 single point, 3 runs (spin-polarised): from 14 min (18 atoms, 96 k-points, light settings) to 72 min (36 atoms, 48 k-points, light settings) on 32 vCPUs, summing to 2.1 h.", "r²SCAN+rVV10 relaxation, 2 runs (18 atoms, spin-polarised): 6.3 min (200 k-points, 4 steps) and 6.5 min (96 k-points, 7 steps) on 16 vCPUs (AMD EPYC).", "r²SCAN+rVV10 relaxation, 2 runs (18 atoms, spin-polarised, 4 steps): 36 min (96 k-points) and 53 min (168 k-points) on 32 vCPUs (AMD EPYC).", "r²SCAN+rVV10 single point (18 atoms, 96 k-points, light settings): 25 s on 4 vCPUs (AMD EPYC).", "r²SCAN+rVV10 single point (36 atoms, 48 k-points, spin-polarised, light settings): 7.0 min on 16 vCPUs (AMD EPYC).", "r²SCAN+rVV10 single point, with its SCF unconverged, 3 runs (spin-polarised): from 7.4 min (18 atoms, 96 k-points, light settings) to 25 min (36 atoms, 48 k-points, light settings) on 16 vCPUs (AMD EPYC), summing to 49 min.", "r²SCAN+rVV10 relaxation, with its SCF unconverged, 2 runs (18 atoms, spin-polarised): 12 min (96 k-points) and 18 min (168 k-points) on 16 vCPUs (AMD EPYC).", "r²SCAN+rVV10 single point with band energies, 4 runs (18 atoms, 200 k-points, bands at 68 k-points, spin-polarised): 4.7 to 7.0 min each on 16 vCPUs (AMD EPYC), summing to 24 min.", "r²SCAN+rVV10 single point with band energies (18 atoms, 200 k-points, bands at 68 k-points, spin-polarised): 6.9 min on 32 vCPUs (AMD EPYC).", "Together these used 178 vCPU-hours."]}}